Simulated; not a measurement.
{"formula": "CaCoTeO6", "space_group": "Cc", "property": "Bader charges", "method": {"name": "r²SCAN+U (U = 2.3 eV on Co), with Bader's analysis of the density", "program": "our DFT code", "known_error": "In our tests on over 100 crystals, our DFT code's and VASP's mean charges of an element differed by 0.01 e in the median, and by about 0.3 e at most, in perchlorates, where our DFT code's match a calculation with all the electrons."}, "notes": ["A Bader charge is not an oxidation state: in a salt it's usually smaller, and in an alloy it also counts how the atoms share the space.", "Our own script averages the atoms' charges, and gives any maximum of the density on a bond between two like atoms of a non-metal or metalloid to those atoms.", "The values leave out spin–orbit coupling.", "The remaining notes are on the crystal's structure and ground state.", "The crystal's structure is within 0.1 Å of space group P-31c.", "In our tests on oxides, the gap in r²SCAN with a U missed measured ones by 0.5 eV on average, and was about as often too wide as too narrow.", "r²SCAN+U can choose the wrong magnetic order, or give one to a crystal that really has none.", "With a U, an order of the d orbitals can distort a crystal far more than it really does."], "caution": "The crystal's structure or ground state is in some doubt; see the notes after the results.", "values": {"mean_charges_e": {"Ca": 1.68, "Co": 1.7, "Te": 3.41, "O": -1.13}, "mean_basin_volumes_Å3": {"Ca": 12.3, "Co": 6.7, "Te": 8.5, "O": 13.7}}, "structure": {"cell": {"a": 4.982, "b": 8.687, "c": 10.159, "beta": 90.33}, "sites": [["Ca", "4a", 0, 0.0019, 0], ["Co", "4a", 0.0031, 0.3351, 0.75], ["Te", "4a", 0.4964, 0.1656, 0.75], ["O", "4a", 0.1223, 0.4924, 0.6456], ["O", "4a", 0.1791, 0.1863, 0.6444], ["O", "4a", 0.187, 0.1859, 0.1463], ["O", "4a", 0.3012, 0.3158, 0.8546], ["O", "4a", 0.3172, 0.3121, 0.3536], ["O", "4a", 0.3703, 0.0018, 0.3558]], "relaxed_in": "r²SCAN+U (U = 2.3 eV on Co)", "starting_structure": "a calculated one from the Alexandria database"}, "ground_state": {"method": "r²SCAN+U", "program": "our DFT code", "energy_above_hull_meV_per_atom": 7, "magnetic_order": "ferromagnetic", "kind_of_order_is_decided_in_this_method": false}, "notes_on_the_results": {"notes": ["The remaining notes are on the crystal's structure and ground state.", "The crystal's relaxation began in space group P-31c with 18 atoms in the primitive cell, and didn't keep that symmetry.", "The magnetic order is undecided, since the lowest states are too close to rank with confidence.", "The gap depends on the order: in r²SCAN+U and on the same k-points, another state, with opposed spins and no net moment, has a gap that is 0.07 eV wider."]}, "run_times": {"this_property": ["Our DFT code, r²SCAN+U single point with Bader charges (18 atoms, 180 k-points, spin-polarised): 63 s on 16 vCPUs (AMD EPYC)."]}}